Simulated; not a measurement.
{"step": "Si2Cl6* → SiCl2SiCl3* + Cl*", "covered_by": "Co*, 3 in the cell, or 2.7 a nm²", "face": "CoSi₂(111)", "about": "Part of a network of reactions for the thermal atomic layer deposition of CoSi2 on itself. The slab was cut from the crystal at rev-vdW-DF2's lattice (a = 5.349 Å), and is 10.7 Å thick, with its lowest 50% of atoms held and Si outermost. In rev-vdW-DF2 it had the lowest surface energy of 18 endings of 9 low-index faces that aren't polar, each in its smallest cell, at chemical potentials midway between those of the film's equilibria with its two neighbouring solids. In rev-vdW-DF2's tests of this slab with Cl, CO and an adatom, a finer k-mesh than the energies' moved an energy of adsorption by up to 0.02 eV (1.6%), a wider cell (where the site was the same) by 0.01 eV (1.2%), and more held layers by 0.09 eV (7.5%), where the percentages are of those energies' mean size.", "method": "Plane-wave PAW DFT in our DFT code. rev-vdW-DF2 made the structures and vibrations, from starts that learned potentials proposed, and r²SCAN+rVV10, optB88-vdW and RPBE are single points on those structures. optB88-vdW is close kin to rev-vdW-DF2, so their agreement shows little. RPBE has no dispersion, so it binds large fragments too weakly, to the slab and to each other. A star marks what is adsorbed. Energies are electronic, with no zero-point energy unless they say so. PET-MAD ran with D3 dispersion. The slab is Co36Si72, with its lowest 54 atoms held, in a cell of 1.12 nm² by 30 Å, with a dipole correction. Its k-mesh is 2×2 shifted for structures and 3×3 shifted for energies, which are extrapolated from a Gaussian smearing of 0.2 eV. Each energy had a search for lower electronic states. rev-vdW-DF2's also tested for a magnet, and the other methods have spin only where it found one. But r²SCAN+rVV10, which favours magnets, was tried with spin on this layer in any case. In a bond or a structure the slab's atoms are marked (s) and the layer's (l), and z is from the slab's highest atom under the layer alone. Atoms count as bonded within 1.22 times the sum of their covalent radii plus 0.1 Å, and hollows of different stacking aren't told apart. Wavenumbers are with the slab held still, so by the reduced mass the stretch of a bond to one of its atoms is too low, by up to about half where that atom is much the lighter. The layer is held still too, so the stretch of a heavy atom's bond to one of its light atoms can be several times too low. The layer serves as the surface. Its atoms stay near their places in the lowest arrangement found in which all touch the slab, and none of the slab's moves by over about 1.8 Å. Each energy is taken against that layer alone. Whatever the equation names is added to the whole layer. Whether such a layer would form, or last at a process's temperature, isn't tested here. Each reactant and product is at its lowest found, in a cell of its own with the whole layer. But Si2Cl6* was sought by landing the free molecule, so a lower form may lie behind a barrier. A path may pass through such a form, and the values still count from the given one.", "the_layer_alone_in_rev-vdW-DF2": {"copies_by_their_bonds": {"Co to 3 Co and 4 Si": 3}}, "search": "The learned potential PET-MAD began 18 scans and 40 guesses with the bonds half made, and refined the lowest. DFT tried 1 of its lowest paths, and a lower one may exist. Moves between sites are taken to be faster than the step.", "known_errors": ["Against 15 barriers of small molecules on Ru, Rh, Ir and NiAl, derived from measurements (three are those of functionals that match molecular beams, one of them RPBE), the mean absolute error was 0.41 eV (46% of the mean size) in rev-vdW-DF2, 0.50 (55%) in r²SCAN+rVV10, 0.35 (39%) in optB88-vdW and 0.16 (18%) in RPBE. On average rev-vdW-DF2 put the 7 from the gas 0.56 eV (77%) too low, the 5 splittings on the surface 0.29 eV (31%) too low and the 3 recombinations 0.28 eV (22%) too high. In rev-vdW-DF2, 29 differences between them of over 0.2 eV (0.87 on average) were 58% off, and 86% had the right sign. So rev-vdW-DF2 missed our pass mark (0.2 eV and 25%, with differences under 50% off and 85% right in sign). RPBE met it. Trends between faces are barely tested. No measured case had a halogen, a precursor or a large ligand, or was on Mo or a silicide.", "That check is of clean faces. Among spectators only two values were checked, water's binding among O on Ru and CO's barrier to burning among O on Rh (with 0.44 of a layer, against the measured 0.5), and the mean absolute error was 0.18 eV (20% of the mean size) in rev-vdW-DF2, 0.33 (37%) in r²SCAN+rVV10, 0.18 (21%) in optB88-vdW and 0.27 (30%) in RPBE. These are too few for a pass.", "A lower arrangement may exist. A fragment that is no step's reactant has seldom had such a start.", "Of 161 random states and tops on covered faces, a search twice as long from another seed found one lower by over 0.1 eV for 29 (18%), by 1.12 eV at most, and only a higher one for 25. It found one for 1 of the 2 that had none.", "In 14 random cases with no spin in the narrower cells, VASP's r²SCAN+rVV10 gave the saddles' heights over their two ends within 0.008 eV of this program's on average (1.0% of their mean size), and 0.04 eV at worst."], "outcome": "The top is a saddle that was converged on DFT's forces, with a negative curvature along its mode. DFT relaxations from its two sides gave the structures before and after it. Those could stop at 0.05 eV/Å, so either may be a shelf and no true minimum. It's the highest point of a path of several stages, not all of which DFT followed. The saddle's mode hardly changes the reacting Si–Cl distance, so it's mainly another motion, such as a turn, a slide or an approach to the slab.", "top_above_the_reactants_eV": {"covered": {"rev-vdW-DF2": 0.04, "r²SCAN+rVV10": 0.07, "optB88-vdW": 0.05, "RPBE": 0.11, "range": "0.07 eV, of values near zero (0.03 eV without RPBE)"}, "clean": {"rev-vdW-DF2": 0.85, "r²SCAN+rVV10": 0.83, "optB88-vdW": 0.93, "RPBE": 1.33}}, "top_above_the_free_molecule_eV": {"covered": {"rev-vdW-DF2": -1.05, "r²SCAN+rVV10": -0.78, "optB88-vdW": -1.09, "RPBE": 0.5, "range": "1.59 eV, 186% of their mean size (0.31 eV without RPBE)", "signs": "differ, but only by RPBE's"}, "clean": {"rev-vdW-DF2": 0.36, "r²SCAN+rVV10": 0.32, "optB88-vdW": 0.28, "RPBE": 1.71}}, "top_above_the_products_eV": {"covered": {"rev-vdW-DF2": 1.72, "r²SCAN+rVV10": 1.74, "optB88-vdW": 1.66, "RPBE": 1.41, "range": "0.33 eV, 20% of their mean size (0.08 eV without RPBE)"}, "clean": {"rev-vdW-DF2": 1.77, "r²SCAN+rVV10": 1.92, "optB88-vdW": 1.71, "RPBE": 1.61}}, "reaction_energy_eV": {"clean": {"rev-vdW-DF2": -0.92, "r²SCAN+rVV10": -1.08, "optB88-vdW": -0.78, "RPBE": -0.27}}, "rise_of_the_top_from_the_clean_face_eV": {"rev-vdW-DF2": -1.4, "r²SCAN+rVV10": -1.11, "optB88-vdW": -1.37, "RPBE": -1.21, "range": "0.29 eV, 23% of their mean size (0.29 eV without RPBE)", "signs": "agree"}, "rates": {"about": "By transition-state theory, at kT/h over the highest in free energy of the top and the two sides, with no tunnelling, diffusion or count of equivalent paths. Where two fragments meet, a constant is per site, and is to be multiplied by both coverages. The adsorbate's atoms vibrate harmonically on a rigid slab, with imaginary modes and those under 50 cm⁻¹ raised to that, which understates the entropy of what is loosely bound. They leave out the layer's own vibrations and the entropy of its arrangements.", "°C": [200, 300, 400], "forward": {"rev-vdW-DF2_zero_point_change_to_the_top_eV": -0.01, "rev-vdW-DF2_prefactor_over_the_top_at_300_°C_per_s": "1.4e+12", "log10_rate_constant_per_s": {"rev-vdW-DF2": [11.8, 11.9, 11.9], "r²SCAN+rVV10": [11.4, 11.6, 11.7], "optB88-vdW": [11.6, 11.7, 11.8], "RPBE": [11.0, 11.2, 11.4], "range": [0.8, 0.7, 0.5], "range_without_RPBE": [0.4, 0.3, 0.2]}}, "backward": {"rev-vdW-DF2_zero_point_change_to_the_top_eV": 0.02, "rev-vdW-DF2_prefactor_over_the_top_at_300_°C_per_s": "3.7e+12", "log10_rate_constant_per_s": {"rev-vdW-DF2": [-5.9, -2.7, -0.4], "r²SCAN+rVV10": [-6.1, -2.8, -0.5], "optB88-vdW": [-5.2, -2.1, 0.1], "RPBE": [-2.6, 0.0, 1.9], "range": [3.5, 2.8, 2.4], "range_without_RPBE": [0.9, 0.7, 0.6]}}, "from_the_gas": {"about": "Of an ideal gas that is trapped at every collision, and then either leaves or takes this step, on 15 sites a nm².", "collisions_per_site_and_s_at_10_Pa": [4900.0, 4500.0, 4100.0], "log10_chance_per_collision": {"rev-vdW-DF2": [0.0, 0.0, 0.0], "r²SCAN+rVV10": [0.0, 0.0, -0.2], "optB88-vdW": [0.0, 0.0, 0.0], "RPBE": [-11.4, -10.3, -9.5], "range": [11.4, 10.3, 9.5], "range_without_RPBE": [0.0, 0.0, 0.2]}}}, "in_rev-vdW-DF2": {"apart": {"Si2Cl6*": "Cl to 1 Co (×3)", "Cl*": "Cl to 1 Co and 1 Si", "SiCl2SiCl3*": "Si to 1 Co and 1 Si (×2); Cl to 1 Co (×2)"}, "along_the_path": {"before": {"eV_against_the_top_on_the_structures_mesh": -0.04, "parting_Si2–Cl3_Å": 2.09, "bonded": "Cl to 1 Co (×3)"}, "top": {"eV_against_the_top_on_the_structures_mesh": 0.0, "parting_Si2–Cl3_Å": 2.1, "bonded": "Cl to 1 Co (×3)"}, "after": {"eV_against_the_top_on_the_structures_mesh": -1.05, "parting_Si2–Cl3_Å": 2.99, "bonded": "Si to 1 Co and 1 Si; Cl to 1 Co and 1 Si; Cl to 1 Co (×2)"}}, "at_the_top": {"bonds_to_the_slab_Å": {"Cl3–Co(l)": [2.32], "Cl4–Co(l)": [2.3], "Cl7–Co(l)": [2.31]}, "own_bonds_Å": {"Cl1–Si2": 2.08, "Si2–Cl3": 2.1, "Si2–Cl4": 2.15, "Si2–Si5": 2.37, "Si5–Cl6": 2.05, "Si5–Cl7": 2.09, "Si5–Cl8": 2.04}, "bader_charge_e": -0.17, "bader_charges_e": {"Cl1": -0.71, "Si2": 1.93, "Cl3": -0.7, "Cl4": -0.68, "Si5": 2.11, "Cl6": -0.71, "Cl7": -0.7, "Cl8": -0.72}, "work_function_eV": {"the_layer_alone": 4.92, "with_it": 4.55}, "wavenumbers_cm-1": "59i 27 34 54 59 73 85 90 97 122 123 152 169 178 205 219 228 282 389 468 492 513 552 571", "moment_of_the_cell_μB": {"the_layer_alone": 2.09, "with_it": 0}, "structure_Å": "Cl1 0.00 0.00 5.11; Si2 0.53 -0.53 3.18; Cl3 -1.22 -1.47 2.51; Cl4 1.08 1.44 2.50; Si5 2.21 -2.18 3.49; Cl6 2.71 -2.33 5.47; Cl7 3.97 -1.60 2.52; Cl8 1.60 -4.00 2.82; Co(l) -0.47 -1.54 0.31; Co(l) 1.45 1.81 0.26; Co(l) 3.42 -1.57 0.27"}}, "notes": ["Si2Cl6* is bound differently on the clean face (no bond to the slab), so the two faces' values are of unlike states.", "Si2Cl6* is taken as it lands from the gas, with no full bond from its Si to the slab. A form with one may be much lower, and may be the one in which it lands on another face.", "In RPBE the reactant lies above the free molecule at this structure, so barriers and rates from that state mean little there."], "doubts": ["Some of these results are doubtful; see the notes after them."], "notes_on_the_results": {"doubts": ["Si2Cl6* has a moment in r²SCAN+rVV10 that differs from rev-vdW-DF2's by over 2 μB, so that energy may include the slab's own magnetism.", "Cl* has a moment in r²SCAN+rVV10 that differs from rev-vdW-DF2's by over 2 μB, so that energy may include the slab's own magnetism.", "SiCl2SiCl3* has a moment in r²SCAN+rVV10 that differs from rev-vdW-DF2's by over 2 μB, so that energy may include the slab's own magnetism.", "The top has a moment in r²SCAN+rVV10 that differs from rev-vdW-DF2's by over 2 μB, so that energy may include the slab's own magnetism.", "The layer alone has a moment in r²SCAN+rVV10 that differs from rev-vdW-DF2's by over 2 μB, so that energy may include the slab's own magnetism."]}, "run_times": ["a search for a fragment's layers with the learned potential PET-MAD (134 atoms): 1,951 s on 16 vCPUs (AMD EPYC).", "anneals by molecular dynamics, and relaxations with a learned potential, and not DFT (111 atoms): 130 s on one shared H100.", "relaxations with a learned potential, and not DFT (111 atoms): 1 s on one shared H100.", "rev-vdW-DF2 relaxation of a slab in our DFT code, 3 runs (111 atoms): 163 to 246 s each on 16 vCPUs (AMD EPYC).", "rev-vdW-DF2 single point on a slab in our DFT code, with a search for lower electronic states, 2 runs (111 atoms): 543 to 861 s each on 32 vCPUs (AMD EPYC, Intel Xeon).", "a search for a fragment's poses with the learned potential PET-MAD (119 atoms): 1,001 s on 16 vCPUs (AMD EPYC).", "a search for a step's saddles with the learned potential PET-MAD (119 atoms): 2,328 s on 16 vCPUs (AMD EPYC).", "rev-vdW-DF2 search for a saddle and its ends in our DFT code, with the learned potential PET-MAD choosing the steps (119 atoms): 3,227 s on 16 vCPUs (AMD EPYC).", "r²SCAN+rVV10 single point on a slab in our DFT code, with a search for lower electronic states, 2 runs (111 to 119 atoms): 381 to 1,288 s each on 32 vCPUs (Intel Xeon).", "optB88-vdW single point on a slab in our DFT code, with a search for lower electronic states (111 atoms): 304 s on 32 vCPUs (Intel Xeon).", "RPBE single point on a slab in our DFT code, with a search for lower electronic states (111 atoms): 475 s on 32 vCPUs (Intel Xeon).", "rev-vdW-DF2 single point on a slab in our DFT code, with a search for lower electronic states, 2 runs (111 to 119 atoms): 814 to 945 s each on 16 vCPUs (Intel Xeon).", "r²SCAN+rVV10 single point on a slab in our DFT code, with a search for lower electronic states (119 atoms): 292 s on 16 vCPUs (Intel Xeon).", "optB88-vdW single point on a slab in our DFT code, with a search for lower electronic states (119 atoms): 182 s on 16 vCPUs (Intel Xeon).", "RPBE single point on a slab in our DFT code, with a search for lower electronic states (119 atoms): 74 s on 16 vCPUs (AMD EPYC).", "rev-vdW-DF2 force constants of an adsorbate by finite differences in our DFT code, 2 runs (119 atoms): 482 to 900 s each on 16 vCPUs (AMD EPYC, Intel Xeon)."]}